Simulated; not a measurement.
{"formula": "Nb4Mo2Sn3C3", "space_group": "C2/c", "property": "Mössbauer parameters", "of": {"nucleus": "119Sn"}, "method": {"name": "r²SCAN", "program": "dft", "known_error": "In our tests its isomer shifts missed 27 measured ones by 0.12 mm/s on average, and its splittings were typically a quarter off, and too large for tin(II)."}, "notes": ["The parameters are for atoms at rest. Velocities are for the γ ray of 23.87 keV. The splitting has the sign of eQVzz, for the excited level's tabulated quadrupole moment Q of −132 mb (Stone, IAEA, INDC(NDS)-0833, 2021). A site's number counts its element's sites in the structure's order.", "The isomer shift is against CaSnO₃ or SnO₂, from the density at the nucleus by a straight line that is fitted to the measured shifts of 27 sites. How well it ranks similar crystals hasn't been tested.", "Spin–orbit coupling is left out, which can move the gradients at and beside Sn. In our tests it moved some heavy elements' by next to nothing, and Bi's in Bi₂Se₃ by over half.", "The remaining notes are on the crystal's structure and ground state.", "r²SCAN puts grey tin, the reference for Sn, about 0.1 eV per atom too far below white tin, the metal (against the real difference in Mehl et al., arXiv:2010.07168). So a metal's formation energy can be about 0.1 eV too high for each Sn atom, as our fit to measured intermetallics also finds, with a wide scatter. That changes its energy above the hull only where elemental Sn is a competing phase."], "structure": {"cell": {"a": 9.73, "b": 5.616, "c": 13.989, "beta": 103.43}, "sites": [["Nb", "8f", 0.1113, 0.0854, 0.084], ["Nb", "8f", 0.2228, 0.0819, 0.4158], ["Mo", "8f", 0.0561, 0.4177, 0.922], ["Sn", "4e", 0, 0.9019, 0.25], ["Sn", "8f", 0.1597, 0.4236, 0.2504], ["C", "4c", 0.25, 0.25, 0], ["C", "8f", 0.0839, 0.2498, 0.4999]], "relaxed_in": "r²SCAN", "starting_structure": "a calculated one from the Open Quantum Materials Database"}, "values": {"sites": {"Sn1": {"isomer_shift_mm_per_s": 1.95, "quadrupole_splitting_mm_per_s": 2.04, "Vzz_1e21_V_per_m2": -24.6, "asymmetry": 0.03, "Vzz_axis": "at 37° to its shortest bond (to Mo)"}, "Sn2": {"isomer_shift_mm_per_s": 1.94, "quadrupole_splitting_mm_per_s": 2.04, "Vzz_1e21_V_per_m2": -24.6, "asymmetry": 0.04, "Vzz_axis": "at 37° to its shortest bond (to Mo)"}}, "mean_isomer_shift_mm_per_s": 1.94}, "ground_state": {"method": "r²SCAN", "program": "dft", "energy_above_hull_meV_per_atom": 88, "magnetic_order": "none"}, "notes_on_the_results": {"notes": ["By Löwdin's projections, Sn1's valence shell holds 1.36 s and 2.75 p electrons, of which the p orbital along the axis of Vzz holds 1.13 electrons, and the two across it 0.81 each on average; Sn2's valence shell holds 1.36 s and 2.75 p electrons, of which the p orbital along the axis of Vzz holds 1.13 electrons, and the two across it 0.81 each on average. These counts move charge from anions to cations, so they compare only between sites with like neighbours, and to about 0.03 electron. In our tests such counts followed large changes of a gradient, but not always those of about 10%. In a few test crystals an s electron was worth about +3.6 mm/s of shift, and a p electron −0.4."]}, "run_times": {"this_property": ["r²SCAN single point with electric field gradients, 2 runs (24 atoms): 25 s (243 k-points) and 56 s (576 k-points) on 16 vCPUs (Intel Xeon).", "r²SCAN single point (24 atoms, 243 k-points): 46 s on 16 vCPUs (Intel Xeon).", "Together these used 34 vCPU-minutes."]}}